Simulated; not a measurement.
{"formula": "V2CP", "space_group": "P6_3/mmc", "property": "shifts of the vibrations at Γ with pressure", "method": {"name": "harmonic modes at Γ, from force constants by perturbation theory in r²SCAN, in cells with 2% less and more volume, with the shape and atoms relaxed", "program": "The DFT code, with our own scripts for the modes and their slopes", "known_error": "In our only test on a metal, Sb, the slope was nearly twice the measured one, while in 14 insulators without moments, half of 62 measured slopes, all under 10 cm⁻¹ per GPa, were met within 0.4."}, "notes": ["A Grüneisen parameter is −d ln ν/d ln V, and a slope is that times the frequency over the bulk modulus, both at zero pressure and 0 K.", "In our tests, two codes' Grüneisen parameters differed by up to 0.15 for lines above 170 cm⁻¹, and mostly by up to 0.4 for those from 90 to 150, and none under 90 was compared. For a line near 90 cm⁻¹ that pressure softens fast, they were −5.9 and −4.4.", "In our tests on 20 non-magnetic metals in r²SCAN, 1.5 times the k-points along each axis changed the highest line's Grüneisen parameter by 3% or less in 18, and by 10 and 14% in the other two.", "The k-points can move a metal's low modes far: in our tests a denser mesh raised one by half in one metal, and made a large imaginary one real in another."], "caution": "Some of these results are doubtful; see the notes after them.", "structure": {"cell": {"a": 3.067, "c": 10.817}, "sites": [["V", "4f", "1/3", "2/3", 0.5984], ["C", "2a", 0, 0, 0], ["P", "2c", "1/3", "2/3", 0.25]], "relaxed_in": "r²SCAN", "starting_structure": "a calculated one from the Materials Project"}, "values": {"highest_mode_slope_cm-1_per_GPa": 4.0, "highest_mode_gruneisen_parameter": 1.48, "least_gruneisen_parameter_of_modes_from_50_cm-1": 1.1, "modes": [{"frequency_cm-1": 168, "symmetry": "E2u", "allowed_in": "neither Raman nor infrared", "gruneisen_parameter": 1.8, "slope_cm-1_per_GPa": 1.3, "kinetic_energy_and_motion": "V 90%"}, {"frequency_cm-1": 196, "symmetry": "E2g", "allowed_in": "Raman", "gruneisen_parameter": 1.49, "slope_cm-1_per_GPa": 1.2, "kinetic_energy_and_motion": "V 58%, P 42%"}, {"frequency_cm-1": 214, "symmetry": "B2u", "allowed_in": "neither Raman nor infrared", "gruneisen_parameter": 1.69, "slope_cm-1_per_GPa": 1.5, "kinetic_energy_and_motion": "V 94%"}, {"frequency_cm-1": 271, "symmetry": "E1g", "allowed_in": "Raman", "gruneisen_parameter": 1.92, "slope_cm-1_per_GPa": 2.2, "kinetic_energy_and_motion": "V 100%"}, {"frequency_cm-1": 280, "symmetry": "B1g", "allowed_in": "neither Raman nor infrared", "gruneisen_parameter": 1.1, "slope_cm-1_per_GPa": 1.3, "kinetic_energy_and_motion": "V 61%, P 39%"}, {"frequency_cm-1": 335, "symmetry": "E1u", "allowed_in": "infrared", "gruneisen_parameter": 1.55, "slope_cm-1_per_GPa": 2.2, "kinetic_energy_and_motion": "P 78%, V 21%"}, {"frequency_cm-1": 363, "symmetry": "E2g", "allowed_in": "Raman", "gruneisen_parameter": 1.59, "slope_cm-1_per_GPa": 2.4, "kinetic_energy_and_motion": "P 58%, V 42%"}, {"frequency_cm-1": 376, "symmetry": "A2u", "allowed_in": "infrared", "gruneisen_parameter": 2.49, "slope_cm-1_per_GPa": 4.0, "kinetic_energy_and_motion": "P 68%, V 28%"}, {"frequency_cm-1": 377, "symmetry": "A1g", "allowed_in": "Raman", "gruneisen_parameter": 1.53, "slope_cm-1_per_GPa": 2.4, "kinetic_energy_and_motion": "V 100%"}, {"frequency_cm-1": 441, "symmetry": "B1g", "allowed_in": "neither Raman nor infrared", "gruneisen_parameter": 2.14, "slope_cm-1_per_GPa": 4.0, "kinetic_energy_and_motion": "P 61%, V 39%"}, {"frequency_cm-1": 596, "symmetry": "B2u", "allowed_in": "neither Raman nor infrared", "gruneisen_parameter": 1.22, "slope_cm-1_per_GPa": 3.1, "kinetic_energy_and_motion": "C 94%; stretches V–C"}, {"frequency_cm-1": 599, "symmetry": "A2u", "allowed_in": "infrared", "gruneisen_parameter": 1.2, "slope_cm-1_per_GPa": 3.0, "kinetic_energy_and_motion": "C 87%; stretches V–C"}, {"frequency_cm-1": 630, "symmetry": "E1u", "allowed_in": "infrared", "gruneisen_parameter": 1.5, "slope_cm-1_per_GPa": 4.0, "kinetic_energy_and_motion": "C 91%; stretches V–C"}, {"frequency_cm-1": 640, "symmetry": "E2u", "allowed_in": "neither Raman nor infrared", "gruneisen_parameter": 1.48, "slope_cm-1_per_GPa": 4.0, "kinetic_energy_and_motion": "C 90%; stretches V–C"}], "bulk_modulus_GPa": 236, "percent_change_of_axes_for_1_percent_of_volume": {"a": 0.36, "c": 0.27}}, "ground_state": {"method": "r²SCAN", "program": "dft", "energy_above_hull_meV_per_atom": 0, "magnetic_order": "none"}, "notes_on_the_results": {"notes": ["If it's really a metal, free electrons largely hide the infrared lines.", "A separate calculation of its harmonic spectrum, by frozen waves, found no imaginary mode at its own wavevectors."]}, "run_times": {"this_property": ["r²SCAN relaxation in a fixed cell, 5 runs (8 atoms, 1,280 k-points): from 6 s (1 step) to 8 s (3 steps) on 16 vCPUs (AMD EPYC), summing to 33 s.", "r²SCAN DFPT Γ-point phonons with their ground state, 3 runs (8 atoms, 1,280 k-points): 2.9 to 3.1 min each on 16 vCPUs (AMD EPYC), summing to 8.9 min.", "Together these used 2.5 vCPU-hours."]}}